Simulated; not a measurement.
{"formula": "La8Po3O8Se", "space_group": "P4/mmm", "property": "orbital make-up of the electronic states", "method": {"name": "r²SCAN, with Löwdin's projections of the states", "program": "our DFT code", "known_error": "In our tests on 61 crystals, our DFT code and VASP agreed within 0.05 eV on a centre and 1 point on a share nine times in ten, but another choice of orbitals often changes a share by 10 to 60% of itself, and typically moves a centre by 0.1 eV, or by 0.3 for an early metal's d and 0.7 for a metal's p."}, "notes": ["Our DFT code projects the states on free atoms' orbitals, made orthogonal by Löwdin's method, and our own script averages over energy, so counts and shares are approximate.", "A shell's centre is the mean energy of the middle 80% of its filled states, over all its element's atoms, and its marks are the means around their 10% and 90% points. Its count includes its share of the bonds, so a formally empty shell has one too.", "What a shell has below the lowest energy that is counted, as in the 2s bands of N, O and F, is left out, so its count can be short.", "Energies are from the valence-band top, and states are counted down to −12 eV. A shell may have gaps between its marks, so its centre is a mean and needn't be a level. Weight in a distant band can pull a mark far out, and the centre too.", "The shares of the highest filled and the lowest empty state are means over any states that are degenerate with them. Those within 0.3 eV can differ, since a flatter band nearby can outweigh that state.", "The rest of the states lies in shells that aren't named, such as most elements' outer s, or in no orbital, as between the atoms. Most metals' empty p shells aren't projected on, so their neighbours' counts and shares take in part of that weight.", "The d shell of La is wide enough to take in part of the neighbours' states, so its weight in the filled states can be too high.", "The f shell of La is empty in the free atom, so its count is mixed in from other states, and its weight in the filled states depends much on the projection.", "r²SCAN puts the empty f levels of La too low, so their share of the lowest empty states can be too high.", "These states are calculated without spin–orbit coupling, which would split Po 6p and Se 4p.", "The remaining notes are on the crystal's structure and ground state.", "Nearly all the compounds of Po from which the hull is built are copies of like elements' compounds, so a missing competing phase is likelier than usual.", "Without spin–orbit coupling, the gap in r²SCAN of a compound of Pb, Bi or Po can be far wider than the real one, as it is in PbTe and Bi₂Te₃.", "With spin–orbit coupling a gap in r²SCAN is usually too narrow, so it needn't be nearer the real one than the gap without."], "values": {"filled_shells": {"La 5d": {"electrons_per_atom": 1.3, "centre_eV": -3.63, "lower_mark_eV": -4.5, "upper_mark_eV": -1.5}, "La 4f": {"electrons_per_atom": 0.2, "centre_eV": -2.93, "lower_mark_eV": -4.2, "upper_mark_eV": -1.0}, "Po 6p": {"electrons_per_atom": 4.6, "centre_eV": -1.62, "lower_mark_eV": -2.9, "upper_mark_eV": -0.4}, "O 2p": {"electrons_per_atom": 4.7, "centre_eV": -3.73, "lower_mark_eV": -4.4, "upper_mark_eV": -2.7}, "Se 4p": {"electrons_per_atom": 4.8, "centre_eV": -1.9, "lower_mark_eV": -3.0, "upper_mark_eV": -1.2}}, "shares_within_0.3_eV_of_the_valence_band_top_percent": {"Po 6p": 79, "La 5d": 12, "La 4f": 4, "O 2p": 4, "the rest": 2}, "shares_within_0.3_eV_of_the_conduction_band_bottom_percent": {"La 5d": 70, "La 4f": 10, "O 2p": 4, "the rest": 15}, "shares_of_the_highest_filled_state_percent": {"Po 6p": 79, "La 5d": 11, "La 4f": 5, "O 2p": 4, "the rest": 1}, "shares_of_the_lowest_empty_state_percent": {"La 5d": 58, "La 4f": 14, "O 2p": 6, "the rest": 22}}, "structure": {"cell": {"a": 4.134, "c": 26.407}, "sites": [["La", "2g", 0, 0, 0.1723], ["La", "2g", 0, 0, 0.3358], ["La", "2h", 0.5, 0.5, 0.0818], ["La", "2h", 0.5, 0.5, 0.4262], ["Po", "1a", 0, 0, 0], ["Po", "2h", 0.5, 0.5, 0.254], ["O", "4i", 0, 0.5, 0.127], ["O", "4i", 0, 0.5, 0.381], ["Se", "1b", 0, 0, 0.5]], "relaxed_in": "r²SCAN", "starting_structure": "a guess, made by putting other elements into another crystal's structure, with its cell estimated from like compounds, by learned potentials and a fit to DFT's volumes"}, "ground_state": {"method": "r²SCAN", "program": "our DFT code", "energy_above_hull_meV_per_atom": 6, "magnetic_order": "none"}, "run_times": {"this_property": ["Our DFT code, r²SCAN single point with density of states (20 atoms, 108 k-points, 588-point k-mesh for the density of states): 54 s on 16 vCPUs (Intel Xeon)."]}}